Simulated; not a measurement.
{"formula": "CeMnON", "space_group": "Pmc2_1", "property": "relaxed structure and formation energy", "method": {"name": "r²SCAN", "program": "dft", "known_error": "On compounds other than oxides and halides in our tests, it missed measured formation enthalpies by 0.06 eV per atom and volumes by 1.6% on average. Its competing phases and elements may have used any of our builds. Put on one zero, their energies agreed within 0.13 meV per atom in nine of ten, but about one magnetic run in fifty ended in another state."}, "notes": ["A learned potential took the relaxation's first steps, and DFT finished it. No distortion of lower symmetry was looked for, except any that an order of spins or orbitals brings, so the crystal may be unstable against one.", "The hull is built from a list of measured and predicted phases of these elements, in the same method. Most of those were relaxed by a learned potential and then loosely by DFT, which in a few left the potential's cell as it was.", "In our tests the cohesive energies of 22 transition metals missed by 0.4 eV per atom on average, and a compound carries its elements' errors in proportion.", "Our list of phases has no other structure of this formula, so none was compared.", "r²SCAN leaves the 4f electron of trivalent Ce at the Fermi level, which can make an insulator a metal. A partly filled 4f shell has several states in r²SCAN, and a calculation can end in one that is up to 0.1 eV per atom above the lowest.", "Its gap is called direct or indirect in the zone of the magnetic cell, which is twice as large as the crystal's primitive cell and folds its bands.", "Beside the open 4f shell of trivalent Ce, Eu or Yb, the gap in r²SCAN usually opens at the 4f levels, and was 4 to 8 times too narrow in our tests on five oxides.", "r²SCAN can choose the wrong magnetic order, or give one to a crystal that really has none.", "The moment on Ce is the spin alone, without the orbital moment, which opposes the spin and is usually larger."], "structure": {"cell": {"a": 3.551, "b": 5.604, "c": 5.84}, "sites": [["Ce", "2a", 0, 0.2154, 0], ["Mn", "2b", 0.5, 0.2422, 0.4706], ["O", "2a", 0, 0.3908, 0.3864], ["N", "2b", 0.5, 0.0338, 0.7459]], "relaxed_in": "r²SCAN", "before_relaxation": {"source": "a calculated one from the Open Quantum Materials Database", "space_group": "Pmc2_1", "cell": {"a": 3.563, "b": 5.817, "c": 5.938}, "sites": [["Ce", "2a", 0, 0.2025, 0], ["Mn", "2b", 0.5, 0.2541, 0.4794], ["O", "2a", 0, 0.4069, 0.3765], ["N", "2b", 0.5, 0.0352, 0.7544]]}}, "values": {"formation_energy_eV_per_atom": -1.844, "energy_above_hull_meV_per_atom": 243, "cohesive_energy_eV_per_atom": 5.55, "band_gap_eV": 0.06, "gap_is_direct": false, "least_direct_gap_eV": 0.14, "density_g_per_cm3": 6.43, "volume_Å3_per_atom": 14.53, "magnetic_order": "antiferromagnetic", "kind_of_order_is_decided_in_this_method": true, "net_moment_μB_per_formula_unit": 0.0, "dimensions_of_bonding": 3, "is_polar": true, "nearest_neighbours_Å": {"Mn–N": 1.99, "Mn–O": 2.02, "Ce–O": 2.3}, "neighbours": {"Ce": "2 O at 2.30 and 2.46 Å, 4 N (2 at 2.53 and 2 at 2.68 Å), 4 Mn (2 at 3.12 and 2 at 3.28 Å) and 2 Ce at 3.55 Å [distorted CeO₂N₄ trigonal prism; 4 more Mn at 3.52 to 3.57 Å]", "Mn": "2 N at 1.99 and 2.03 Å, 2 O at 2.02 Å and 2 Ce at 3.12 Å [MnN₂O₂, with angles of 94, 99, 116 and 123°]", "O": "2 Mn at 2.02 Å (123° apart) and 2 Ce at 2.30 and 2.46 Å", "N": "2 Mn at 1.99 and 2.03 Å (166° apart) and 4 Ce (2 at 2.53 and 2 at 2.68 Å)"}, "shortest_distances_of_other_pairs_Å": {"Mn–Mn": 3.55}, "lowest_mixture_of_other_formulas": [{"formula": "Ce7O12", "space_group": "R-3", "share_of_atoms": 0.396, "formation_energy_eV_per_atom": -3.749, "structure_is_from": "the Materials Project"}, {"formula": "Ce2MnN3", "space_group": "Immm", "share_of_atoms": 0.312, "formation_energy_eV_per_atom": -1.484, "structure_is_from": "the Materials Project"}, {"formula": "Mn3N2", "space_group": "I4/mmm", "share_of_atoms": 0.177, "formation_energy_eV_per_atom": -0.585, "structure_is_from": "the Materials Project"}, {"formula": "Mn4N", "space_group": "Pm-3m", "share_of_atoms": 0.115, "formation_energy_eV_per_atom": -0.31, "structure_is_from": "the Materials Project"}], "energy_above_that_mixture_meV_per_atom": 243}, "notes_on_the_results": {"notes": ["Through its 2 O and 4 N, Ce shares edges with 4 Ce and 4 Mn, and corners with 6 Ce (Ce–O/N–Ce 130 to 172°) and 4 Mn. Through its 2 O and 2 N, Mn shares edges with 4 Ce, and corners with 4 Ce and 4 Mn (Mn–O/N–Mn 123 to 166°).", "The formation energy is relative to fcc Ce, antiferromagnetic δ-Mn (lower in r²SCAN than its usual form), O₂ molecules and N₂ molecules."]}, "run_times": {"relaxation_and_ground_state": ["The learned potential PET-OMat, first guess at the structure, which DFT may not use (8 atoms): 6 s on 4 vCPUs (AMD EPYC).", "r²SCAN single point, 2 runs (8 atoms, spin-polarised): 15 s (90 k-points) and 25 s (240 k-points, light settings) on 4 vCPUs (Intel Xeon).", "r²SCAN single point, 13 runs (16 atoms, spin-polarised): from 18 s (150 k-points, light settings) to 84 s (360 k-points) on 16 vCPUs (Intel Xeon), summing to 7.7 min.", "r²SCAN relaxation, 2 runs (8 atoms, 320 k-points, spin-polarised): 4.5 min (9 steps) and 8.3 min (12 steps) on 16 vCPUs (Intel Xeon).", "r²SCAN single point, 9 runs (8 atoms, spin-polarised, light settings): from 2.0 min to 7.8 min (both of those: 240 k-points) on 4 vCPUs (Intel Xeon), summing to 30 min.", "r²SCAN single point, 5 runs (spin-polarised): from 36 s (16 atoms, 150 k-points, light settings) to 2.9 min (8 atoms, 720 k-points) on 16 vCPUs (Intel Xeon), summing to 6.3 min.", "r²SCAN relaxation, 3 runs (16 atoms, spin-polarised): from 54 s (160 k-points, 2 steps) to 3.0 min (96 k-points, 11 steps) on 16 vCPUs (Intel Xeon), summing to 5.1 min.", "r²SCAN single point with band energies, 2 runs (16 atoms, 360 k-points, spin-polarised): 63 s (bands at 13 k-points) and 2.7 min (bands at 283 k-points) on 16 vCPUs (Intel Xeon).", "Together these used 12 vCPU-hours."]}}